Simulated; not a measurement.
{"formula": "Ca4Mg4O(PO4)4F3", "space_group": "C2", "property": "electric field gradients and quadrupole couplings", "method": {"name": "r²SCAN", "program": "dft", "known_error": "In our tests on 74 crystals, none a known magnet or with a U, 83 quadrupole couplings lay typically 10% from the measured ones, but small ones can be far off, and in four salts with nearly degenerate d orbitals Fe's Mössbauer splittings were mostly 1.6 to 3 times too large."}, "notes": ["The gradients are for atoms at rest. Vzz is the tensor's principal value of largest size. A coupling is the size of eQVzz/h, for the isotope's tabulated quadrupole moment Q (Stone, IAEA, INDC(NDS)-0833, 2021). A site's number counts its element's sites in the structure's order.", "The gradients are those of the magnetic state, whose order, uneven filling of the orbitals or slight distortion can give a site a gradient or an asymmetry that the structure's symmetry forbids. Where it makes a site's atoms differ, the largest is given. An NQR line leaves out the hyperfine field of that order, which would split it.", "The remaining notes are on the crystal's structure and ground state.", "Where the moments lie on non-metals, the gap in r²SCAN can be far narrower than a hybrid functional's.", "r²SCAN can choose the wrong magnetic order, or give one to a crystal that really has none."], "caution": "Some of these results are doubtful; see the notes after them.", "structure": {"cell": {"a": 12.967, "b": 8.759, "c": 6.495, "beta": 95.39}, "sites": [["Ca", "2a", 0, 0, 0], ["Ca", "2b", 0, 0.4961, 0.5], ["Ca", "4c", 0.2452, 0.3225, 0.2443], ["Mg", "4c", 0.1249, 0.1586, 0.6235], ["Mg", "4c", 0.1278, 0.6594, 0.1227], ["P", "2a", 0, 0.3388, 0], ["P", "2b", 0, 0.8383, 0.5], ["P", "4c", 0.2483, 0.4801, 0.7475], ["O", "2a", 0, 0.7456, 0], ["O", "4c", 0.0604, 0.4384, 0.1675], ["O", "4c", 0.0605, 0.9389, 0.6664], ["O", "4c", 0.0766, 0.7312, 0.4017], ["O", "4c", 0.0789, 0.2325, 0.9073], ["O", "4c", 0.1704, 0.0851, 0.3404], ["O", "4c", 0.1695, 0.5893, 0.8358], ["O", "4c", 0.1894, 0.3798, 0.5783], ["O", "4c", 0.1962, 0.8779, 0.0832], ["F", "2b", 0, 0.242, 0.5], ["F", "4c", 0.2489, 0.0756, 0.7506]], "relaxed_in": "r²SCAN", "starting_structure": "a calculated one from the Alexandria database"}, "values": {"sites": {"Ca1": {"Vzz_1e21_V_per_m2": 6.29, "asymmetry": 0.87, "isotope": "43Ca", "quadrupole_coupling_size_MHz": 6.2, "highest_NQR_line_MHz": 1.22}, "Ca2": {"Vzz_1e21_V_per_m2": 5.21, "asymmetry": 0.46, "isotope": "43Ca", "quadrupole_coupling_size_MHz": 5.14, "highest_NQR_line_MHz": 1.08}, "Ca3": {"Vzz_1e21_V_per_m2": 5.28, "asymmetry": 0.37, "isotope": "43Ca", "quadrupole_coupling_size_MHz": 5.21, "highest_NQR_line_MHz": 1.1}, "Mg1": {"Vzz_1e21_V_per_m2": -1.94, "asymmetry": 0.39, "Vzz_axis": "towards a neighbouring F", "isotope": "25Mg", "quadrupole_coupling_size_MHz": 9.34, "highest_NQR_line_MHz": 2.72}, "Mg2": {"Vzz_1e21_V_per_m2": -2.73, "asymmetry": 0.32, "Vzz_axis": "along its bonds to F and O", "isotope": "25Mg", "quadrupole_coupling_size_MHz": 13.1, "highest_NQR_line_MHz": 3.86}, "P1": {"Vzz_1e21_V_per_m2": 0.5, "asymmetry": 0.48}, "P2": {"Vzz_1e21_V_per_m2": -0.48, "asymmetry": 0.91}, "P3": {"Vzz_1e21_V_per_m2": -0.63, "asymmetry": 0.62}, "O1": {"Vzz_1e21_V_per_m2": 25.8, "asymmetry": 0.05, "isotope": "17O", "quadrupole_coupling_size_MHz": 16.0, "highest_NQR_line_MHz": 4.79}, "O2": {"Vzz_1e21_V_per_m2": 8.8, "asymmetry": 0.07, "isotope": "17O", "quadrupole_coupling_size_MHz": 5.45, "highest_NQR_line_MHz": 1.63}, "O3": {"Vzz_1e21_V_per_m2": 8.85, "asymmetry": 0.02, "isotope": "17O", "quadrupole_coupling_size_MHz": 5.48, "highest_NQR_line_MHz": 1.64}, "O4": {"Vzz_1e21_V_per_m2": 8.52, "asymmetry": 0.15, "isotope": "17O", "quadrupole_coupling_size_MHz": 5.27, "highest_NQR_line_MHz": 1.57}, "O5": {"Vzz_1e21_V_per_m2": 8.7, "asymmetry": 0.03, "isotope": "17O", "quadrupole_coupling_size_MHz": 5.39, "highest_NQR_line_MHz": 1.62}, "O6": {"Vzz_1e21_V_per_m2": 8.74, "asymmetry": 0.04, "isotope": "17O", "quadrupole_coupling_size_MHz": 5.41, "highest_NQR_line_MHz": 1.62}, "O7": {"Vzz_1e21_V_per_m2": 8.61, "asymmetry": 0.05, "isotope": "17O", "quadrupole_coupling_size_MHz": 5.33, "highest_NQR_line_MHz": 1.6}, "O8": {"Vzz_1e21_V_per_m2": 8.81, "asymmetry": 0.06, "isotope": "17O", "quadrupole_coupling_size_MHz": 5.46, "highest_NQR_line_MHz": 1.64}, "O9": {"Vzz_1e21_V_per_m2": 8.76, "asymmetry": 0.03, "isotope": "17O", "quadrupole_coupling_size_MHz": 5.42, "highest_NQR_line_MHz": 1.63}, "F1": {"Vzz_1e21_V_per_m2": -3.66, "asymmetry": 0.59}, "F2": {"Vzz_1e21_V_per_m2": -3.53, "asymmetry": 0.65}}}, "ground_state": {"method": "r²SCAN", "program": "dft", "energy_above_hull_meV_per_atom": 38, "magnetic_order": "ferromagnetic", "kind_of_order_is_decided_in_this_method": false}, "notes_on_the_results": {"notes": ["Where the asymmetry is near 1, Vzz's sign and axis say little.", "The remaining notes are on the crystal's structure and ground state.", "The magnetic order is undecided, since the lowest states are too close to rank with confidence."]}, "run_times": {"this_property": ["r²SCAN single point with electric field gradients (32 atoms, 144 k-points, spin-polarised): 75 s on 16 vCPUs (AMD EPYC)."]}}